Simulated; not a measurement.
{"film": "amorphous In–Hf–Zn oxide (In:Hf:Zn = 3:1:2)", "defect": "an oxygen vacancy", "series": "Oxygen vacancies in amorphous In–Hf–Zn oxide (In:Hf:Zn = 3:1:2), from site to site", "method": "Plane-wave PAW DFT in our DFT code, at the one k-point (¼, ¼, ¼) and at the film's own fixed lattice. r²SCAN found the structures, with the middle of a smooth cutoff at 330 eV in the searches and then at 540 eV. HSE06, DD-PBE0 and HISS are single points at those structures, at 510 eV. DD-PBE0 has 1/ε∞ = 0.251 of exact exchange, by the film's calculated ε∞, and HISS is a double range-separated hybrid. An even number of electrons was relaxed without spin, and then tested for a lower magnetic state in r²SCAN, but in the hybrids only at saddles with a narrow gap. \"HSE06, relaxed\" is no single point, but has each structure converged again in HSE06. At each charge DFT relaxed starting structures about the site, and for a full shell that stayed there a learned potential proposed more. The lowest form at the site was taken, which needn't be the lowest in the cell. Where hops were searched, it then settled, step by step, into any lower minimum that it reaches with its electrons kept, either over less than 0.2 eV or, if that minimum is no hop away, by a way no higher than its lowest hop. Values are for the settled form unless they say otherwise. A vacancy lies at that O site of the perfect film which is left over when all O are matched to those by the least movement, so it can move while trapped electrons stay on some of the same metals. An ionised one often settles at another site, and its main level then includes that move. Annealing, which wasn't done, would let an ionised one find lower sites and the glass close up further about it, and so raise its levels. Where no other start held two electrons, some moved metals or an O by 1 to 3 Å to make room for them, and how fast such a form arises is unknown. A formation energy has the Fermi level at the conduction edge, counts O from ½O₂ and H from ½H₂ at rest, and has Kumagai and Oba's correction for a charge's images. A level (q/q′) is the Fermi level at which those charges tie. Levels are counted from the same method's conduction edge in the perfect cell, with its atoms at rest, so a negative one is in the gap and a positive one in the band. That edge is at Γ, from a 2×2×2 mesh. Electrons that spread over more than a quarter of the atoms are the band's, and give no value. Atoms' shares and charges, lengths and harmonic wavenumbers are r²SCAN's. A free energy adds the ideal gas and three modes for each atom that comes or goes, and no other change in the film's vibrations or edges. To see whether the glass itself had relaxed, each full shell's form was undone, with any missing O put back in the best of up to 25 holes. A form one hop away wasn't, and may include such a gain. It's the end of one of the lowest few hops, and others may end lower. A metal counts as bonded to O and to H within 2.65 and 2.45 Å for In, 2.75 and 2.45 Å for Hf and 2.5 and 2.25 Å for Zn. A bond to O is broken or made if it passes that by 0.15 Å on both sides. Coordinates are in Å from the O, the vacant site, the H or the middle of two H.", "film's_making": "The film is modelled by 6 cubic and periodic cells of 145 atoms, with no surface and no hydrogen of their own. They're fully oxidised (In at +3, Hf at +4, Zn at +2), so no cation dopes them, and they have no carriers. A learned potential cooled each from a melt, at 30 K/ps from 1,900 to 700 K, at no pressure. Its cations began mixed at random, and cells so small can't show whether they would separate. 1 more of this film's cells was dropped for beginning to crystallise. r²SCAN relaxed the cells to zero pressure, though a cube keeps a shear stress, mostly of 1 to 2 GPa, and aged them: it put a vacancy (neutral, and +2) or a proton at each O, or a hydride beside each metal atom, relaxed, undid that and relaxed again, and kept forms that were over 0.04 eV lower with no O–O or metal–metal bond. A wider search can still find lower ones. A sputtered or ALD film isn't made so, and its structure may differ.", "known_errors": "A random sample of defects was repeated, across some tens of amorphous oxides of In or Sn with various other cations. At the same structures, 34 r²SCAN levels differed in VASP by 0.03 eV, and 70 formation energies by 0.05 (root mean squares; 2 and 4% of the gap). From each method's conduction edge, 136 levels lay on average 0.53 eV higher in r²SCAN than in the RPA with G₀W₀'s edge, and 0.38 higher in HSE06 (20 and 14% of G₀W₀'s gap). DD-PBE0's and HISS's differed from the RPA's by 2 and 4% of it (root mean squares), though their gaps are 19 and 23% wider. None of those was a one-electron level, or that of a hydroxyl's own search. The following tests are of the same methods in amorphous In–Ga–Zn oxides, and not in this film. At 34 sites r²SCAN's search was repeated with twice the effort and another seed. Of their 60 forms, 49 kept their energy within 0.05 eV. Seven came out lower, by up to 0.4 eV (about 30% of r²SCAN's gap), and four higher, by up to 0.75. Forms in five compositions were relaxed again in cells eight times as large, in r²SCAN at the lower cutoff and with no new search. Some bare vacancies then gave their electrons to the band, and fell by 0.4 to 1.5 eV (30% of r²SCAN's gap or more), so the small cell can hold forms that a film wouldn't. They were all three neutral ones whose filled level lay within 0.3 eV of the conduction edge, three of 13 from there to 0.7, and seven of nine at +1 within 0.6, but none of 13 deeper forms. With electrons kept at the defect, 39 levels moved by 0.05 eV (root mean square; 4% of that gap), and 81 formation energies by 0.06, but 20 others, in which more than five atoms move over 0.5 Å, by 0.18 (15%). Where the ionised vacancy barely stays at its site, how far it settles depends on the search. ", "lab_check": "Nothing that this method gives for defects in this film has been checked against measurements. Against six measured amorphous oxides with Sn or Mg, HSE06's gaps were on average 31% too narrow, and HISS's and DD-PBE0's 12 and 15% off (root mean squares). What follows is of the same method in oxides of In, Ga and Zn alone. We found no measured thermodynamic level or formation energy of this defect in an amorphous film, so those and their trends with composition are unchecked. In crystalline ZnO, each method makes the vacancy deep, with no stable +1 charge, as is observed. Its filled level's depth there was 32% (1.0 eV) less than its absorption peak's energy in HSE06, which misses our bar of 0.8 eV, and 9 to 11% less in DD-PBE0 and HISS. With no bar set, 53 neutral vacancies' filled levels in amorphous InGaZnO₄ were compared with the mean optical depths of states in two sorts of transistor, which were put down to vacancies only by comparison with DFT. On average HSE06's were 17 and 31% too shallow, DD-PBE0's 36 and 13% too deep, and HISS's within 15%. HSE06's gap of amorphous InGaZnO₄ is 21% under measured ones, and DD-PBE0's and HISS's are 8 to 9% over.", "cell": {"atoms": "In30 Hf10 Zn20 O85", "side_Å": 12.21, "film's_density_g/cm³": 7.16}, "site": "cell 5, site 77 (In2Zn), an O that was chosen at random, apart from its cell's others, but its defect then led to a lower form of the cell, in which it needn't be a typical one", "that_O_in_the_perfect_film": {"its_metals_(and_how_many_O_each_has)": "Zn at 1.94 Å (5 O), In at 2.10 Å (6 O), In at 2.13 Å (6 O)", "Bader_charge_e": -1.28, "electron's_potential_energy_over_the_mean_at_O_eV": 0.23, "atoms_within_3.5_Å_xyz": "O 0.00 0.00 0.00; Zn -1.55 0.17 -1.15; In 0.39 -1.33 1.58; In 1.63 -0.42 -1.31; Zn 0.25 2.52 -0.15; O 2.04 1.66 -0.73; O -2.55 0.59 0.90; O -1.44 2.30 -0.99; O 2.09 -2.07 0.31; In -1.23 1.67 2.18; O 0.62 -2.12 -2.14; O 2.22 -0.29 2.17; O -0.20 0.16 3.24; O -1.38 -2.60 1.52; O 0.59 2.74 1.86; In 2.56 1.62 1.47"}, "cell's_gap_eV": {"r²SCAN": 1.53, "HSE06": 2.61, "DD-PBE0": 3.32, "HISS": 3.47, "HSE06, relaxed": 2.66}, "calculated_static_permittivity_in_the_correction": 17.2, "charges": [{"charge": "+2", "starting_structures": "28, of which 5 went to another place or bonding", "film's_change": {"furthest_move": "O by 1.29 Å", "move_over_0.5_Å": "6 O, 1 In and 2 Zn", "bonds_broken": "5 In–O, 1 Hf–O and 3 Zn–O", "bonds_made": "2 In–O and 4 Zn–O"}, "atoms_within_3.5_Å_xyz": "O 1.17 -1.96 -0.12; In 1.77 -0.38 -1.43; In 0.38 -1.37 1.82; Zn -1.28 0.00 -1.94; O 1.74 1.49 -0.51; O -2.16 0.54 1.14; Zn 0.13 2.55 -0.12; O -1.36 1.85 -1.18; O 0.16 -1.14 -2.53; O 2.25 -0.47 1.74; In -1.11 1.71 2.49; O -1.36 -2.62 1.58; In 2.55 1.54 1.57; O 0.59 2.75 1.88; O 0.02 0.12 3.44; Zn -2.78 -1.19 1.73", "formation_energy_eV": {"r²SCAN": 3.05, "HSE06": 2.98, "DD-PBE0": 3.64, "HISS": 3.68, "HSE06, relaxed": 3.03}, "of_which_the_images'_correction_in_r²SCAN_eV": 0.18, "a_lower_form_one_hop_away": {"hop": "the vacancy moves", "barrier_in_r²SCAN_eV": 0.79, "formation_energy_eV": {"r²SCAN": 2.89, "HSE06": 3.01, "DD-PBE0": 3.67, "HISS": 3.94, "HSE06, relaxed": 3.05}}}, {"charge": "+1", "starting_structures": "6, of which 5 gave electrons to the conduction band", "trapped_electrons": {"of_the_highest_filled_level": "In with 5 O has 11% (and gains 0.22 e), In with 5 O has 9% (and gains 0.21 e), Zn with 4 O has 9% (and gains 0.12 e)", "closest_of_those_metals": "In–Zn at 3.28 Å, against 3.24 in the perfect film"}, "film's_change": {"furthest_move": "O by 0.63 Å", "move_over_0.5_Å": "1 O and 1 Zn", "bonds_broken": "1 In–O and 1 Zn–O", "bonds_made": "1 In–O and 1 Zn–O"}, "trapped_electrons'_Kohn–Sham_level_eV": {"r²SCAN": -0.38, "HSE06": -0.75, "DD-PBE0": -1.4, "HISS": -1.08}, "formation_energy_eV": {"r²SCAN": 3.82, "HSE06": 3.86, "DD-PBE0": 4.22, "HISS": 4.7}, "of_which_the_images'_correction_in_r²SCAN_eV": 0.12}, {"charge": "0", "starting_structures": "39, of which 9 gave electrons to the conduction band", "trapped_electrons": {"of_the_highest_filled_level": "In with 5 O has 13% (and gains 0.50 e), Zn with 4 O has 12% (and gains 0.27 e), In with 5 O has 11% (and gains 0.34 e)", "closest_of_those_metals": "In–Zn at 2.89 Å, against 3.24 in the perfect film"}, "film's_change": {"furthest_move": "Zn by 0.71 Å", "move_over_0.5_Å": "1 Zn and 1 O", "bonds_broken": "1 In–O and 1 Zn–O", "bonds_made": "1 In–O and 1 Zn–O"}, "atoms_within_3.5_Å_xyz": "Zn -1.43 0.17 -1.13; In 1.40 -0.41 -1.26; In 0.33 -1.31 1.53; O 1.81 1.65 -0.68; O -2.38 0.54 0.85; Zn 0.19 2.75 -0.09; O -1.39 2.25 -0.98; O 2.01 -2.08 0.21; O 2.19 -0.30 2.11; In -1.23 1.71 2.23; O 0.25 -2.34 -2.13; O -0.18 0.18 3.22; O -1.39 -2.61 1.54; In 2.55 1.64 1.45; O 0.57 2.80 1.88", "trapped_electrons'_Kohn–Sham_level_eV": {"r²SCAN": -0.59, "HSE06": -1.07, "DD-PBE0": -1.73, "HISS": -1.46, "HSE06, relaxed": -1.2}, "formation_energy_eV": {"r²SCAN": 3.6, "HSE06": 3.41, "DD-PBE0": 3.44, "HISS": 3.94, "HSE06, relaxed": 3.41}}], "level_(+2/0)_from_the_conduction_edge_eV": {"r²SCAN": 0.27, "HSE06": 0.22, "DD-PBE0": -0.1, "HISS": 0.13, "HSE06, relaxed": 0.19}, "that_level_with_the_lower_forms_one_hop_away_eV": {"r²SCAN": 0.35, "HSE06": 0.2, "DD-PBE0": -0.11, "HISS": 0.0, "HSE06, relaxed": 0.18}, "stable_charge_at_the_conduction_edge,_before_any_hop": {"r²SCAN": "+2", "HSE06": "+2", "DD-PBE0": "0", "HISS": "+2", "HSE06, relaxed": "+2"}, "those_methods_agree_on_it": false, "levels_with_every_charge_at_the_chosen_site_eV": {"(+2/+1)": {"r²SCAN": 0.77, "HSE06": 0.88, "DD-PBE0": 0.58, "HISS": 1.03}, "(+1/0)": {"r²SCAN": -0.22, "HSE06": -0.45, "DD-PBE0": -0.77, "HISS": -0.77}}, "correlation_energy_U_there,_the_second_electron's_level_less_the_first's_eV": {"r²SCAN": -0.98, "HSE06": -1.33, "DD-PBE0": -1.35, "HISS": -1.79}, "notes": ["Adding this defect and undoing it lowered the cell by 0.23 eV in r²SCAN, so the search began again from the lower cell, in which the chosen O may have moved, and all values are counted from that.", "At charge +2, the film doesn't go back once the defect is undone, but in r²SCAN stays 0.66 eV over where it began.", "At charge +1, in r²SCAN, the highest filled level lies over the conduction edge or within 0.6 eV of it, so in a larger cell the band may take its electrons.", "At charge +1, relaxing in HSE06 led to another structure, with a move of 0.6 Å, so that has no value.", "In HISS, the other charge is the stable one after that hop."], "note_on_the_runs": "A run of rough relaxations has up to four, with the time of all and the steps of the longest.", "run_times": ["rough r²SCAN relaxations of a search, in our DFT code, 65 runs (144 to 145 atoms): 47 to 1,670 s each on 4 vCPUs (AMD EPYC, Intel Xeon).", "relaxations with a learned potential, and not DFT, 4 runs (144 atoms): 6 to 8 s each on one shared H100.", "r²SCAN relaxation and single point, in our DFT code, 7 runs (144 to 145 atoms): 184 to 451 s each on 8 vCPUs (AMD EPYC, Intel Xeon).", "single points in HSE06, DD-PBE0, HISS, with the search for lower states, in our DFT code, 4 runs (144 to 145 atoms): 43 to 109 s each on one H100.", "HSE06 relaxation and single point, in our DFT code, 4 runs (144 to 145 atoms): 20 to 48 s each on one H100.", "the molecule O₂ in each method, in our DFT code (2 atoms): 559 s on 8 vCPUs (Intel Xeon).", "r²SCAN force constants by finite differences, in our DFT code (145 atoms): 359 s on 8 vCPUs (Intel Xeon).", "single points in r²SCAN, HSE06, DD-PBE0, HISS, with the search for lower states, in our DFT code (145 atoms): 127 s on one H100.", "single points in HSE06, with the search for lower states, in our DFT code (145 atoms): 39 s on one H100."]}